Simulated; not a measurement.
{"series": "Responses to fields and strains: Fluorite oxides with 2 Ca on cation sites and 4 Nb on cation sites, in a cell of 32 formula units, stress-free", "what_changes": "the host", "about": "These values are gathered from the members' own records, and the series may have further members that aren't given here. A pair of members is compared in the methods that have both. The methods disagree on it if two put it in opposite orders, each by more than any stated margin, and it's otherwise too close to tell if one is within that margin. Signs are counted likewise. A percentage is null where the mean size is within the margin. Agreement between methods doesn't show that they're right.", "quantities": [{"quantity": "the polar phase's mean static permittivity", "methods_and_checks": ["DFT, for one domain at 0 K, from structures that the learned potential PET-MAD proposed. Each functional has its own relaxations. Against measurements, the static permittivity of stress-free cells in r²SCAN+rVV10 had errors of −31 to +145% (8 values) in HfO2 and its alloys and −11 to +27% (6 values) in ZrO2 and its alloys."], "members": [{"member": "Hf0.5Zr0.5O2", "r²SCAN+rVV10": 25.4, "r²SCAN": 26.7, "PBEsol": 26.8, "LDA": 24.8, "HSE06": 26.3}, {"member": "HfO2", "note": "Its own record lists a doubt. The polar phase's ions don't respond linearly to fields of ±1 MV/cm in r²SCAN+rVV10, so its linear values may hold only for much smaller ones. The polar phase's ions don't respond linearly to strains of ±0.5% in r²SCAN+rVV10, so its linear values may hold only for much smaller ones.", "r²SCAN+rVV10": 25.5, "r²SCAN": 26.4, "PBEsol": 26.1, "LDA": 23.9, "HSE06": 24.7}, {"member": "ZrO2", "r²SCAN+rVV10": 28.3, "r²SCAN": 29.5, "PBEsol": 29.5, "LDA": 26.9, "HSE06": 28.4}], "agreement": {"margin": 0.3, "all methods": {"on_each_member's_sign": {"agree": 3, "disagree": 0}, "on_each_pair's_order": {"agree": 2, "disagree": 0, "too_close_to_tell": 1}}, "r²SCAN against r²SCAN+rVV10": {"on_each_member's_sign": {"agree": 3, "disagree": 0}, "on_each_pair's_order": {"agree": 2, "disagree": 0, "too_close_to_tell": 1}, "mean_difference": 1.13, "mean_absolute_difference_as_percent_of_the_mean_size": 4.3, "mean_absolute_difference_in_changes_between_members_as_percent_of_their_mean_size": 13.8}, "PBEsol against r²SCAN+rVV10": {"on_each_member's_sign": {"agree": 3, "disagree": 0}, "on_each_pair's_order": {"agree": 2, "disagree": 0, "too_close_to_tell": 1}, "mean_difference": 1.07, "mean_absolute_difference_as_percent_of_the_mean_size": 4.0, "mean_absolute_difference_in_changes_between_members_as_percent_of_their_mean_size": 27.6}, "LDA against r²SCAN+rVV10": {"on_each_member's_sign": {"agree": 3, "disagree": 0}, "on_each_pair's_order": {"agree": 2, "disagree": 0, "too_close_to_tell": 1}, "mean_difference": -1.2, "mean_absolute_difference_as_percent_of_the_mean_size": 4.5, "mean_absolute_difference_in_changes_between_members_as_percent_of_their_mean_size": 34.5}, "HSE06 against r²SCAN+rVV10": {"on_each_member's_sign": {"agree": 3, "disagree": 0}, "on_each_pair's_order": {"agree": 2, "disagree": 0, "too_close_to_tell": 1}, "mean_difference": 0.0667, "mean_absolute_difference_as_percent_of_the_mean_size": 2.3, "mean_absolute_difference_in_changes_between_members_as_percent_of_their_mean_size": 58.6}}}, {"quantity": "the polar phase's e33, in C/m²", "methods_and_checks": ["DFT, for one domain at 0 K, from structures that the learned potential PET-MAD proposed. Each functional has its own relaxations. Signs are for an axis along the polarisation, as counted from the fluorite structure. This quantity wasn't checked against measurements in HfO2 or ZrO2."], "members": [{"member": "Hf0.5Zr0.5O2", "r²SCAN+rVV10": -1.7, "r²SCAN": -1.61, "PBEsol": -1.58, "LDA": -1.78, "HSE06": -1.69}, {"member": "HfO2", "note": "Its own record lists a doubt. The polar phase's ions don't respond linearly to fields of ±1 MV/cm in r²SCAN+rVV10, so its linear values may hold only for much smaller ones. The polar phase's ions don't respond linearly to strains of ±0.5% in r²SCAN+rVV10, so its linear values may hold only for much smaller ones.", "r²SCAN+rVV10": -1.44, "r²SCAN": -1.37, "PBEsol": -1.2, "LDA": -1.21, "HSE06": -1.23}, {"member": "ZrO2", "r²SCAN+rVV10": -1.46, "r²SCAN": -1.37, "PBEsol": -1.29, "LDA": -1.39, "HSE06": -1.32}], "agreement": {"margin": 0.015, "all methods": {"on_each_member's_sign": {"agree": 3, "disagree": 0}, "on_each_pair's_order": {"agree": 2, "disagree": 0, "too_close_to_tell": 1}}, "r²SCAN against r²SCAN+rVV10": {"on_each_member's_sign": {"agree": 3, "disagree": 0}, "on_each_pair's_order": {"agree": 2, "disagree": 0, "too_close_to_tell": 1}, "mean_difference": 0.0833, "mean_absolute_difference_as_percent_of_the_mean_size": 5.4, "mean_absolute_difference_in_changes_between_members_as_percent_of_their_mean_size": 7.7}, "PBEsol against r²SCAN+rVV10": {"on_each_member's_sign": {"agree": 3, "disagree": 0}, "on_each_pair's_order": {"agree": 3, "disagree": 0}, "mean_difference": 0.177, "mean_absolute_difference_as_percent_of_the_mean_size": 11.5, "mean_absolute_difference_in_changes_between_members_as_percent_of_their_mean_size": 46.2}, "LDA against r²SCAN+rVV10": {"on_each_member's_sign": {"agree": 3, "disagree": 0}, "on_each_pair's_order": {"agree": 3, "disagree": 0}, "mean_difference": 0.0733, "mean_absolute_difference_as_percent_of_the_mean_size": 8.3, "mean_absolute_difference_in_changes_between_members_as_percent_of_their_mean_size": 119.2}, "HSE06 against r²SCAN+rVV10": {"on_each_member's_sign": {"agree": 3, "disagree": 0}, "on_each_pair's_order": {"agree": 3, "disagree": 0}, "mean_difference": 0.12, "mean_absolute_difference_as_percent_of_the_mean_size": 7.8, "mean_absolute_difference_in_changes_between_members_as_percent_of_their_mean_size": 76.9}}}, {"quantity": "the polar phase's d33 with its plane clamped, in pm/V", "methods_and_checks": ["DFT, for one domain at 0 K, from structures that the learned potential PET-MAD proposed. Each functional has its own relaxations. Signs are for an axis along the polarisation, as counted from the fluorite structure. This quantity wasn't checked against measurements in HfO2 or ZrO2."], "members": [{"member": "Hf0.5Zr0.5O2", "r²SCAN+rVV10": -4.79, "r²SCAN": -4.54, "PBEsol": -4.59, "LDA": -5.02, "HSE06": -4.69}, {"member": "HfO2", "note": "Its own record lists a doubt. The polar phase's ions don't respond linearly to fields of ±1 MV/cm in r²SCAN+rVV10, so its linear values may hold only for much smaller ones. The polar phase's ions don't respond linearly to strains of ±0.5% in r²SCAN+rVV10, so its linear values may hold only for much smaller ones.", "r²SCAN+rVV10": -3.83, "r²SCAN": -3.67, "PBEsol": -3.22, "LDA": -3.08, "HSE06": -3.14}, {"member": "ZrO2", "r²SCAN+rVV10": -3.96, "r²SCAN": -3.75, "PBEsol": -3.62, "LDA": -3.72, "HSE06": -3.49}], "agreement": {"margin": 0.05, "all methods": {"on_each_member's_sign": {"agree": 3, "disagree": 0}, "on_each_pair's_order": {"agree": 3, "disagree": 0}}, "r²SCAN against r²SCAN+rVV10": {"on_each_member's_sign": {"agree": 3, "disagree": 0}, "on_each_pair's_order": {"agree": 3, "disagree": 0}, "mean_difference": 0.207, "mean_absolute_difference_as_percent_of_the_mean_size": 4.9, "mean_absolute_difference_in_changes_between_members_as_percent_of_their_mean_size": 9.4}, "PBEsol against r²SCAN+rVV10": {"on_each_member's_sign": {"agree": 3, "disagree": 0}, "on_each_pair's_order": {"agree": 3, "disagree": 0}, "mean_difference": 0.383, "mean_absolute_difference_as_percent_of_the_mean_size": 9.1, "mean_absolute_difference_in_changes_between_members_as_percent_of_their_mean_size": 42.7}, "LDA against r²SCAN+rVV10": {"on_each_member's_sign": {"agree": 3, "disagree": 0}, "on_each_pair's_order": {"agree": 3, "disagree": 0}, "mean_difference": 0.253, "mean_absolute_difference_as_percent_of_the_mean_size": 9.7, "mean_absolute_difference_in_changes_between_members_as_percent_of_their_mean_size": 102.1}, "HSE06 against r²SCAN+rVV10": {"on_each_member's_sign": {"agree": 3, "disagree": 0}, "on_each_pair's_order": {"agree": 3, "disagree": 0}, "mean_difference": 0.42, "mean_absolute_difference_as_percent_of_the_mean_size": 10.0, "mean_absolute_difference_in_changes_between_members_as_percent_of_their_mean_size": 61.5}}}, {"quantity": "the tetragonal phase's mean static permittivity", "methods_and_checks": ["DFT, for one domain at 0 K, from structures that the learned potential PET-MAD proposed. Each functional has its own relaxations. Against measurements, the static permittivity of stress-free cells in r²SCAN+rVV10 had errors of −31 to +145% (8 values) in HfO2 and its alloys and −11 to +27% (6 values) in ZrO2 and its alloys."], "members": [{"member": "Hf0.5Zr0.5O2", "note": "No value in r²SCAN+rVV10. It relaxed to a structure nearer to the polar phase."}, {"member": "HfO2", "note": "In every method the tetragonal cell has distorted with the cell's own period, and only 15 to 58% of the Hf and Zr that could have eight bonds keep them. That can halve its permittivity. In r²SCAN+rVV10 the tetragonal cell would deform if it were wholly free, so its permittivity is only that of a held cell. The other methods weren't tested for that.", "PBEsol": 37.2, "LDA": 43.0, "HSE06": 49.4}, {"member": "ZrO2", "note": "In r²SCAN and HSE06 the tetragonal cell has distorted with the cell's own period, and only 27 to 46% of the Hf and Zr that could have eight bonds keep them. That can halve its permittivity. The other methods are in a less distorted form. In r²SCAN+rVV10 the tetragonal cell would deform if it were wholly free, so its permittivity is only that of a held cell. The other methods weren't tested for that. The tetragonal phase's ions don't respond linearly to fields of ±1 MV/cm in r²SCAN+rVV10, so its linear values may hold only for much smaller ones.", "PBEsol": 75.7, "LDA": 42.6, "HSE06": 40.3}]}, {"quantity": "the monoclinic phase's mean static permittivity", "methods_and_checks": ["DFT, for one domain at 0 K, from structures that the learned potential PET-MAD proposed. Each functional has its own relaxations. Against measurements, the static permittivity of stress-free cells in r²SCAN+rVV10 had errors of −31 to +145% (8 values) in HfO2 and its alloys and −11 to +27% (6 values) in ZrO2 and its alloys."], "members": [{"member": "Hf0.5Zr0.5O2", "r²SCAN+rVV10": 19.8, "r²SCAN": 20.3, "PBEsol": 20.8, "LDA": 19.6, "HSE06": 19.6}, {"member": "HfO2", "r²SCAN+rVV10": 18.7, "r²SCAN": 19.2, "PBEsol": 19.7, "LDA": 18.7, "HSE06": 18.6}, {"member": "ZrO2", "r²SCAN+rVV10": 21.1, "r²SCAN": 21.5, "PBEsol": 21.9, "LDA": 20.6, "HSE06": 20.7}], "agreement": {"margin": 0.2, "all methods": {"on_each_member's_sign": {"agree": 3, "disagree": 0}, "on_each_pair's_order": {"agree": 3, "disagree": 0}}, "r²SCAN against r²SCAN+rVV10": {"on_each_member's_sign": {"agree": 3, "disagree": 0}, "on_each_pair's_order": {"agree": 3, "disagree": 0}, "mean_difference": 0.467, "mean_absolute_difference_as_percent_of_the_mean_size": 2.3, "mean_absolute_difference_in_changes_between_members_as_percent_of_their_mean_size": 4.2}, "PBEsol against r²SCAN+rVV10": {"on_each_member's_sign": {"agree": 3, "disagree": 0}, "on_each_pair's_order": {"agree": 3, "disagree": 0}, "mean_difference": 0.933, "mean_absolute_difference_as_percent_of_the_mean_size": 4.7, "mean_absolute_difference_in_changes_between_members_as_percent_of_their_mean_size": 8.3}, "LDA against r²SCAN+rVV10": {"on_each_member's_sign": {"agree": 3, "disagree": 0}, "on_each_pair's_order": {"agree": 3, "disagree": 0}, "mean_difference": -0.233, "mean_absolute_difference_as_percent_of_the_mean_size": 1.2, "mean_absolute_difference_in_changes_between_members_as_percent_of_their_mean_size": 20.8}, "HSE06 against r²SCAN+rVV10": {"on_each_member's_sign": {"agree": 3, "disagree": 0}, "on_each_pair's_order": {"agree": 3, "disagree": 0}, "mean_difference": -0.233, "mean_absolute_difference_as_percent_of_the_mean_size": 1.2, "mean_absolute_difference_in_changes_between_members_as_percent_of_their_mean_size": 12.5}}}]}